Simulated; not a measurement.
{"formula": "Sr6Co(CN2)2N3", "space_group": "P2_12_12", "property": "refractive index and optical absorption", "method": {"name": "r²SCAN by independent particles, moved to HSE06's gap, without excitons, local fields, phonons or spin–orbit coupling", "program": "dft", "known_error": "We have no test on magnets, and in our tests on 54 other crystals with direct gaps over 1.2 eV, it missed the refractive index measured below the gap by 3% on average."}, "notes": ["HSE06 can open a false gap in a magnetic chalcogenide, pnictide or intermetallic compound of V, Cr, Fe, Co or Ni that is really a metal, or make a real gap far too wide: in one of our tests three times the measured one.", "The onsets share the error of HSE06's gap. In our tests on 44 magnetic insulators of 3d metals, HSE06 missed the measured gap, mostly an edge of absorption, by 0.7 eV on average, and was usually too wide.", "The remaining notes are on the crystal's structure and ground state.", "r²SCAN can choose the wrong magnetic order, or give one to a crystal that really has none."], "caution": "Some of these results are doubtful; see the notes after them.", "structure": {"cell": {"a": 9.853, "b": 14.619, "c": 3.856}, "sites": [["Sr", "4c", 0.0723, 0.3897, 0.4384], ["Sr", "4c", 0.0936, 0.8377, 0.9936], ["Sr", "4c", 0.2453, 0.559, 0.9385], ["Co", "2a", 0, 0, 0.5223], ["C", "4c", 0.2294, 0.2213, 0.6864], ["N", "2b", 0, 0.5, 0.9333], ["N", "4c", 0.136, 0.2498, 0.8688], ["N", "4c", 0.1659, 0.947, 0.5259], ["N", "4c", 0.1687, 0.694, 0.4675]], "relaxed_in": "r²SCAN", "starting_structure": "a calculated one from the Materials Project"}, "values": {"refractive_index_at_long_wavelengths": 2.16, "electronic_permittivity": 4.65, "refractive_index_at_589_nm": 2.32, "refractive_index_at_589_nm_by_polarisation": {"along a": 2.36, "along b": 2.17, "along c": 2.41}, "birefringence_at_long_wavelengths": 0.157, "birefringence_at_589_nm": 0.235, "abbe_number": null, "onset_of_direct_absorption_at_1_per_μm_eV": 2.47, "onset_above_band_gap_eV": 0.14, "onset_of_direct_absorption_at_10_per_μm_eV": 2.74, "direct_absorption_at_589_nm_per_μm": 0, "efficiency_of_an_ideal_solar_cell_0.5_μm_thick_by_direct_absorption_percent": 13.0}, "ground_state": {"method": "r²SCAN", "program": "dft", "energy_above_hull_meV_per_atom": 0, "magnetic_order": "antiferromagnetic"}, "notes_on_the_results": {"notes": ["Every transition is moved up by 1.30 eV, which makes the least direct gap 2.33 eV, as in HSE06. That is also its band gap.", "The transition across r²SCAN's least direct gap is forbidden or nearly so: its Kane energy 2|p|²/m is under 0.01 eV. The first transition at that point whose mean Kane energy is 1 eV or more lies 1.34 eV higher.", "Some polarisation reaches 1 per μm at 2.43 eV, and at 2.82 eV all of them do, a spread of 0.39 eV. By axis, it is first reached at 2.75 eV along a, 2.82 eV along b and 2.43 eV along c.", "Up to 9 eV, the mean ε₂, smoothed, has peaks of 1.4 at 2.7 eV, 3.3 at 4.3 eV, 4.6 at 5.0 eV and 4.6 at 7.4 eV.", "The mean index rises by 0.2613 from 656 to 486 nm, for an Abbe number of 5.0, which doesn't count, since the crystal absorbs at or near those wavelengths.", "Sunlight (AM1.5G) offers 8.5 mA/cm² above the band gap of 2.33 eV, of which a film 500 nm thick on a mirror, with no reflection at its front, absorbs 7.0. With only the radiative loss of a perfect absorber with that gap, a film's efficiency would be 13.0%. That is as uncertain as the absorption near the edge.", "The shift exceeds the gap that it corrects, so the strength of the absorption near the edge is uncertain. Where that absorption is strong, the index is uncertain too, even at long wavelengths. In a magnet one shift for all transitions is crude, and those within an ion's own shell, which colour many such crystals, are missing.", "The remaining notes are on the crystal's structure and ground state.", "Without a U, the gap in r²SCAN of a compound with moments on an open d shell can be several times too narrow."]}, "run_times": {"this_property": ["HSE06 single point (64 atoms, 4 k-points, spin-polarised): 95 s on 32 vCPUs (AMD EPYC).", "r²SCAN single point with independent-particle optics, 2 runs (64 atoms, 36 k-points, spin-polarised): 4.0 min (1 k-point for the optics, 225 empty bands) and 82 min (361 empty bands) on 16 vCPUs (AMD EPYC).", "Together these used 24 vCPU-hours."]}}